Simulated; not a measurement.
{"formula": "CdGeAs2", "space_group": "I-42d", "property": "a first look at the mean thermal expansion and, from orthorhombic up, each axis's", "method": {"name": "quasi-harmonic phonons in a learned potential, starting from the crystal as relaxed in r²SCAN+rVV10", "program": "the learned potential PET-OMAD", "settings": {"potential": "PET-OMAD"}, "run_in": "PET-OMAD", "by_quantity": ["bulk modulus: PET-OMAD, Reuss's bound at 300 K, on a structure that the potential relaxed and DFT didn't", "Grüneisen parameter: PET-OMAD, quasi-harmonic to first order, on a structure that the potential relaxed and DFT didn't, at 300 K", "heat capacity: PET-OMAD, quasi-harmonic to first order, at constant pressure, on a structure that the potential relaxed and DFT didn't, at 300 K", "linear thermal expansion: PET-OMAD, quasi-harmonic to first order, on a structure that the potential relaxed and DFT didn't, at 300 K; a mean over directions", "mean linear thermal expansion: PET-OMAD, quasi-harmonic to first order, on a structure that the potential relaxed and DFT didn't; a mean over directions"], "in_general": "The potential, not DFT, relaxes the crystal, whose phonons are calculated with it pulled and pushed. Grüneisen's relation gives the expansion, at the volume of 0 K. A potential's phonons can change erratically with strain. Which axis expands most is often wrong. The potential gives the forces and stresses. Our own scripts relax the crystal and take its compliance and force constants by finite differences, phonopy interpolates those, and the scripts sum over the modes.", "caveats": ["In our test PET-OMAD ranked the axes rightly for only 11 of 22 crystals. It leaves out electrons, spins, defects, melting and other changes of phase, and any anharmonicity beyond the modes' shift with strain.", "This first-order formula was chosen here over the full quasi-harmonic one because it matched measured expansions better, and this crystal may have been among those compared."]}, "caution": "Some of these results are doubtful; see the notes after them.", "values": {"mean_linear_thermal_expansion_at_300_K_by_a_learned_potential_in_10⁻⁶/K": 4.8, "mean_linear_thermal_expansion_from_300_to_1000_K_by_a_learned_potential_in_10⁻⁶/K": 5.3, "mean_Grüneisen_parameter_at_300_K_by_a_learned_potential": 0.54, "thermal_pressure_coefficient_at_300_K_by_a_learned_potential_in_MPa/K": 0.84, "Reuss_bulk_modulus_at_300_K_by_a_learned_potential_in_GPa": "57.4 (and 58.4 at 0 K without vibrations)", "heat_capacity_at_constant_pressure_at_300_K_by_a_learned_potential_in_J/(K·mol_of_atoms)": 23.7, "thermal_expansion_along_a_at_300_K_by_a_learned_potential_in_10⁻⁶/K": 3.1, "thermal_expansion_along_b_at_300_K_by_a_learned_potential_in_10⁻⁶/K": 3.1, "thermal_expansion_along_c_at_300_K_by_a_learned_potential_in_10⁻⁶/K": 8.3}, "structure": {"cell": {"a": 5.956, "c": 11.243}, "sites": [["Cd", "4a", 0, 0, 0], ["Ge", "4b", 0, 0, 0.5], ["As", "8d", 0.2784, 0.25, 0.125]], "relaxed_in": "r²SCAN+rVV10", "starting_structure": "a calculated one from the Materials Project"}, "notes_on_the_results": {"notes": ["Thermal expansion, quasi-harmonic to first order, in the learned potential PET-OMAD, which learned PBEsol. The potential itself relaxed the crystal, to 25.03 Å³ per atom, and every value here is for that structure, which DFT didn't relax. The phonons are on a dense mesh, with the crystal pulled and pushed a little. The axes are those of its cell in I-42d, with a = 5.95 and c = 11.32 Å. The values along them are very unsure: the length of our pulls alone can part two equivalent directions by 10 × 10⁻⁶/K, as it did when hcp Zr was treated as orthorhombic. In our test PET-OMAD ranked the axes rightly for only 11 of 22 crystals. It leaves out electrons, spins, defects, melting and other changes of phase, and any anharmonicity beyond the modes' shift with strain.", "At 300 K the mean linear coefficient is 4.8 × 10⁻⁶/K: 3.1 across c and 8.3 along c. The mean coefficient is 1.3 at 100 K, 4.1 at 200 K, 5.1 at 400 K, 5.3 at 500 K, 5.4 at 700 K, 5.5 at 1000 K and 5.5 at 1300 K, and averages 5.3 from 300 to 1000 K. The modes and the stiffness are kept as at 0 K, so a real crystal's coefficient usually rises further when hot.", "At 300 K the coefficient is the mean Grüneisen parameter, 0.54, times the heat capacity, 1.56 J/(K cm³), over three times the bulk modulus, 57.7 GPa by Reuss's bound, all at the volume that zero-point motion gives at 0 K. The first two multiply to the thermal pressure coefficient, by which the pressure rises at fixed volume: 0.84 MPa/K.", "The lowest third of the modes, at 56 cm⁻¹ on average and with 44% of their kinetic energy on Cd, have a Grüneisen parameter of −1.05, and add −3.3 × 10⁻⁶/K to the mean coefficient. For the middle third (162 cm⁻¹, 58% on As) those are 1.31 and 3.9, and for the highest (239 cm⁻¹, 56% on As) 1.48 and 4.2.", "Modes with a negative Grüneisen parameter, which stiffen as the crystal swells, take 3.4 × 10⁻⁶/K from the mean coefficient, which is 41% of what the rest adds. They lie at 49 cm⁻¹ on average, with 51% of their kinetic energy on Cd.", "If the cell were held, the thermal pressure would grow by 0.79 across c and 0.92 along c, in MPa/K. The compliances that turn that into strain, at the volume of 0 K, are S₁₁ + S₁₂ = 13.3, S₁₃ = −8.03 and S₃₃ = 22.8 per TPa.", "Zero-point motion changes the static crystal's volume by +0.36%, and warming to 300 K by a further +0.21%. That takes the bulk modulus from the static crystal's 58.4 GPa to 57.4. The heat capacity at 300 K is 23.6 J/(K·mol of atoms) at constant volume, and 23.7 at constant pressure."], "on_the_method": {"caveats": ["The phonons are on a dense mesh, with the crystal pulled and pushed a little. The axes are those of its cell in I-42d, with a = 5.95 and c = 11.32 Å. The values along them are very unsure: the length of our pulls alone can part two equivalent directions by 10 × 10⁻⁶/K, as it did when hcp Zr was treated as orthorhombic."]}}, "run_times": {"this_calculation": ["The learned potential PET-OMAD, relaxation (8 atoms): 12 s on 4 vCPUs (AMD EPYC).", "The learned potential PET-OMAD, relaxation, and quasi-harmonic phonons in supercells (8-atom unit cell): 1.9 min on 4 vCPUs (AMD EPYC).", "Together these used 8.2 vCPU-minutes."]}}